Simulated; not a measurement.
{"formula": "Li2UAt6", "space_group": "P-31m", "property": "electric field gradients and quadrupole couplings", "method": {"name": "r²SCAN+rVV10", "program": "dft", "known_error": "In our tests on 74 crystals, none a known magnet or with a U, 83 quadrupole couplings lay typically 10% from the measured ones, but small ones can be far off, and in four salts with nearly degenerate d orbitals Fe's Mössbauer splittings were mostly 1.6 to 3 times too large."}, "notes": ["The gradients are for atoms at rest. Vzz is the tensor's principal value of largest size.", "Spin–orbit coupling is left out, which can move the gradients at and beside U and At. In our tests it moved some heavy elements' by next to nothing, and Bi's in Bi₂Se₃ by over half.", "We haven't compared a gradient at At with measurement, so the known error doesn't cover it.", "The gradients are those of the magnetic state, whose order, uneven filling of the orbitals or slight distortion can give a site a gradient or an asymmetry that the structure's symmetry forbids. Where it makes a site's atoms differ, the largest is given.", "The remaining notes are on the crystal's structure and ground state.", "Nearly all the compounds of At from which the hull is built are copies of like elements' compounds, so a missing competing phase is likelier than usual.", "Spin–orbit coupling, left out unless a result names it, is strong in At. In our r²SCAN tests it raised four astatides' formation energies by 0.2 eV per At atom, lowered KAtF₄'s by as much, and narrowed the astatides' gaps by up to 0.9 eV.", "A partly filled 5f shell has several states in r²SCAN, and a calculation can end in one that is up to 0.1 eV per atom above the lowest, with another gap and another ranking of the magnetic orders.", "The ground state's moments on uranium are the spins alone, without the orbital moments that spin–orbit coupling brings. The real moments on uranium, and their order, may be quite different, or they may vanish.", "The ground state's band edges weren't searched for again with spin–orbit coupling, so its gap with that may be too wide. The ground state's two gaps alone don't show whether spin–orbit coupling has inverted the bands.", "With moments on an open 5f shell, the gap in r²SCAN+rVV10 was typically one to two thirds of HSE06's in our tests, both without spin–orbit coupling, which may narrow them.", "With spin–orbit coupling a gap in r²SCAN+rVV10 is usually too narrow, unless the bands are inverted, so it needn't be nearer the real one than the gap without.", "r²SCAN+rVV10 can choose the wrong magnetic order, or give one to a crystal that really has none."], "values": {"sites": {"Li": {"Vzz_1e21_V_per_m2": 0.0}, "U": {"Vzz_1e21_V_per_m2": null}, "At": {"Vzz_1e21_V_per_m2": 18.8, "asymmetry": 0.13}}}, "structure": {"cell": {"a": 7.511, "c": 7.163}, "sites": [["Li", "2c", "1/3", "2/3", 0], ["U", "1a", 0, 0, 0], ["At", "6k", 0.335, 0, 0.255]], "relaxed_in": "r²SCAN+rVV10", "starting_structure": "a guess, made by putting other elements into another crystal's structure, with its cell estimated from like compounds, by learned potentials and a fit to DFT's volumes"}, "ground_state": {"method": "r²SCAN+rVV10", "program": "dft", "energy_above_hull_meV_per_atom": 0, "magnetic_order": "antiferromagnetic"}, "notes_on_the_results": {"notes": ["In 10²¹ V/m², Vzz comes out as +4.29 (asymmetry 0.06) at U. That isn't given as a value, since the f shell may be partly filled, and this calculation can't be relied on for which of its orbitals are filled.", "At Li, Vzz is under 0.005 in size, and is counted as zero.", "The remaining notes are on the crystal's structure and ground state.", "The spins lie 7.2 Å or more apart and hardly couple, so they would be paramagnetic at all but the lowest temperatures."]}, "run_times": {"this_property": ["r²SCAN+rVV10 single point with electric field gradients (18 atoms, 96 k-points, spin-polarised): 3.0 min on 16 vCPUs (Intel Xeon)."]}}